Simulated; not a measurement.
{"material": "MgY on InGaAs₂(110)", "family": "metallic compounds on III–V and II–VI semiconductors", "design": {"semiconductor": "InGaAs2", "face": "(110)", "contact": "MgY"}, "name": "MgY on InGaAs₂(110)", "semiconductor": "InGaAs2", "semiconductor_face": "(110)", "contact": "MgY", "contact_structure": "relaxed from COD 1539461", "contact_space_group": "Pm-3m", "spin": "none, so any magnetic order is left out", "terminating_element": null, "segregated_element": null, "method": "Periodic cells of alternating semiconductor and contact, each with two interfaces and its own orientation of the contact, which takes the strain. The learned potential PET-MAD chose each cell's endings and arrangement. Our DFT code then relaxed all but the semiconductor's middle in r²SCAN (PAW, 480 eV). A barrier joins r²SCAN's Fermi level to the bulk's HSE06 band edges through the electrostatic potential in that middle, with spin–orbit coupling in the valence edge. It and the interface energy are means of the cell's two interfaces. The interface energy is against the bulk semiconductor and the strained contact, whose strain energy is the learned potential's, at the chemical potentials given, which are in the middle of any range that is left free, and against the pure element for any added atoms. That with no reservoir has each cell at the potentials that favour it least, of those that the two crystals allow with the difference between the two mixed elements held as given. A relaxation has settled once its forces are under 0.12 eV/Å and the next step promises under 0.03 eV, or once they are under 0.35 eV/Å and two steps have gained under 0.03 eV.", "check_against_measurements": {"summary": "This method failed its comparison with measurements on such contacts. Against 47 published barriers of cleanly laid contacts on III–V crystals, nearly all pure metals and two on an antimony-covered face, it was 0.30 eV off (root mean square), and 0.19 eV too low on average. The difference between two contacts on one crystal was 0.22 eV off, which is worse than the 0.17 eV of predicting none, though the difference between two semiconductors under one metal did beat that. These compounds, the ordered alloys and interface energies are unchecked. So these values are this method's, and aren't known to be a real contact's.", "properties": {}}, "notes": ["arsenic's chemical potential is against its layers as r²SCAN relaxed them, which lie much further apart than in grey arsenic", "every interface is clean and at 0 K; the search lets the outer 3 to 4 Å of each crystal mix, which for a reactive metal can take up most or all of the contact, as that may be only 11 Å thick", "the search is short and can miss the lowest arrangement, and the barriers have no image lowering or band bending", "the k-mesh is shifted to leave out the zone's centre, so states at a band's very edge aren't sampled; a negative barrier means that the Fermi level lies in the band, and its size is rough", "VASP supplied the band edges' small steps from the k-mesh to the true extrema, and the spin–orbit shift", "the two mixed elements' chemical potentials differ as the energies of formation of InAs and GaAs do, or as nearly as the contact allows", "InGaAs₂ is an ordered crystal, which stands for the alloy with equal parts"], "caution": "Some of these results are doubtful; see the notes after them.", "electron_barrier_eV": -0.01, "hole_barrier_eV": 0.53, "hse06_band_gap_eV": 0.52, "interface_energy_J_per_m2": -1.91, "interface_energy_with_no_reservoir_J_per_m2": -1.71, "values_are": "means over the cells", "cells_without_a_result": 0, "barrier_standard_error_eV": 0.1, "barrier_standard_error_is": "from the 0.14 eV by which such a contact's cells usually scatter", "chemical_potentials_against_the_elements_eV": {"In": -0.36, "Ga": -0.49, "As": -0.36, "Mg": -0.13, "Y": -0.13}, "cells": [{"contact_face": "(110)", "contact_strains_percent": [-5.0, -5.7], "area_angstrom2": 73.8, "formula": "As39Ga17In18Mg19Y23", "electron_barrier_eV": 0.07, "hole_barrier_eV": 0.45, "interface_energy_J_per_m2": -2.1, "depth_of_the_deepest_atom_whose_bonding_differs_from_the_bulks_angstrom": 4.1, "k_mesh": [4, 4, 1], "largest_force_eV_per_angstrom": 0.038, "relaxation_settled": true, "thickest_mixed_layer_angstrom": 4.8, "contact_atoms": 42, "contact_atoms_over_3.6_angstrom_from_the_semiconductors": 10, "structure_from_the_learned_potential": {"lattice_angstrom": [[4.154, 5.92, 0.0], [-8.308, 5.92, 0.0], [0.724, -0.308, 39.444]], "species": ["Y", "Mg", "Mg", "Y", "Mg", "Y", "Mg", "Y", "As", "As", "As", "Y", "Y", "Mg", "Y", "Y", "As", "As", "Mg", "As", "In", "In", "Mg", "In", "Y", "Ga", "Ga", "As", "As", "As", "Ga", "As", "In", "As", "In", "As", "In", "Ga", "As", "Ga", "As", "Ga", "As", "As", "In", "As", "In", "As", "In", "Ga", "As", "Ga", "As", "Ga", "As", "As", "In", "As", "In", "As", "In", "Ga", "As", "Ga", "As", "Ga", "As", "As", "As", "As", "In", "In", "In", "Ga", "Ga", "Ga", "As", "As", "In", "As", "In", "As", "Mg", "Y", "Y", "As", "In", "Y", "Y", "As", "As", "As", "Y", "Mg", "Y", "Mg", "Mg", "Ga", "As", "Ga", "Y", "Mg", "Mg", "Y", "Mg", "Y", "Y", "Mg", "Mg", "Mg", "Mg", "Mg", "Y", "Y", "Y", "Y"], "cartesian_positions_angstrom": [[-0.35, 9.246, -15.661], [0.67, 6.265, -15.468], [-5.604, 6.376, -15.248], [3.813, 6.225, -15.598], [-3.39, 9.259, -15.433], [1.703, 3.338, -15.541], [-1.393, 3.221, -15.447], [-2.474, 6.245, -15.502], [-2.859, 4.282, -13.514], [2.13, 5.402, -13.412], [-1.904, 8.075, -13.397], [-5.483, 4.721, -12.45], [-4.639, 8.998, -12.484], [0.319, 0.839, -12.517], [-0.263, 4.261, -12.384], [0.87, 7.801, -12.074], [-4.777, 6.833, -10.772], [-0.825, 2.182, -10.597], [-2.284, 7.758, -10.203], [-0.327, 6.023, -10.214], [-3.357, 10.74, -9.933], [-4.535, 4.275, -9.514], [2.227, 5.86, -9.587], [-6.342, 8.724, -9.583], [-1.578, 4.058, -8.598], [-4.013, 11.748, -7.331], [-4.135, 5.856, -7.286], [-2.132, 7.412, -7.462], [2.193, 7.375, -7.325], [-6.194, 7.336, -7.297], [0.026, 6.233, -7.111], [-4.154, 4.557, -5.193], [-2.077, 8.88, -5.193], [-4.154, 10.478, -5.193], [-6.231, 8.88, -5.193], [0.0, 4.557, -5.193], [-2.077, 2.96, -5.193], [-4.154, 5.92, -3.116], [-2.077, 7.283, -3.116], [-8.308, 5.92, -3.116], [-6.231, 7.283, -3.116], [0.0, 5.92, -3.116], [2.077, 7.283, -3.116], [-4.154, 4.557, -1.038], [-2.077, 8.88, -1.038], [-4.154, 10.478, -1.038], [-6.231, 8.88, -1.038], [0.0, 4.557, -1.038], [-2.077, 2.96, -1.038], [-4.154, 5.92, 1.038], [-2.077, 7.283, 1.038], [-8.308, 5.92, 1.038], [-6.231, 7.283, 1.038], [0.0, 5.92, 1.038], [2.077, 7.283, 1.038], [-4.154, 4.557, 3.116], [-2.077, 8.88, 3.116], [-4.154, 10.478, 3.116], [-6.231, 8.88, 3.116], [0.0, 4.557, 3.116], [-2.077, 2.96, 3.116], [-4.154, 5.92, 5.193], [-2.077, 7.283, 5.193], [-8.308, 5.92, 5.193], [-6.231, 7.283, 5.193], [0.0, 5.92, 5.193], [2.077, 7.283, 5.193], [-4.153, 4.452, 7.107], [-4.168, 10.383, 7.182], [0.01, 4.541, 7.22], [-2.053, 2.911, 7.304], [-6.245, 8.775, 7.36], [-2.072, 8.756, 7.429], [-4.3, 11.748, 9.171], [0.274, 5.689, 9.368], [-4.356, 5.128, 9.421], [-6.242, 7.009, 9.549], [2.082, 7.464, 9.567], [-1.556, 8.682, 10.293], [-2.161, 5.777, 10.57], [1.205, 3.669, 10.798], [-4.197, 10.035, 11.051], [-4.279, 7.311, 11.493], [-2.844, 3.245, 11.982], [0.465, 0.938, 12.18], [1.88, 6.464, 12.767], [-2.404, 9.437, 13.138], [-0.842, 6.407, 13.102], [2.508, 3.887, 13.596], [-0.534, 3.589, 13.715], [-5.468, 6.883, 13.88], [-0.102, 8.898, 14.818], [2.475, 7.372, 15.428], [-2.476, 4.786, 15.577], [-3.54, 7.957, 15.765], [-5.916, 4.989, 15.79], [0.42, 4.357, 16.123], [-0.668, 6.877, 16.134], [-5.042, 10.58, 16.199], [-6.835, 7.559, 16.146], [-4.028, 3.152, 17.963], [-4.789, 6.185, 18.409], [-0.89, 2.93, 18.482], [-7.889, 5.928, 18.372], [1.371, 6.184, 18.461], [-5.988, 9.045, 18.513], [-1.724, 5.916, 18.532], [-2.822, 8.869, 18.806], [-2.785, 4.336, 20.992], [-6.898, 7.497, 21.131], [-0.657, 7.583, 21.006], [-4.804, 10.359, 21.137], [-1.685, 1.457, 21.232], [-5.843, 4.59, 21.273], [0.33, 4.528, 21.267], [-3.782, 7.389, 21.388]]}, "structure_relaxed_in_r2scan": {"lattice_angstrom": [[4.154, 5.92, 0.0], [-8.308, 5.92, 0.0], [0.732, -0.328, 39.519]], "species": ["Y", "Mg", "Mg", "Y", "Mg", "Y", "Mg", "Y", "As", "As", "As", "Y", "Y", "Mg", "Y", "Y", "As", "As", "Mg", "As", "In", "In", "Mg", "In", "Y", "Ga", "Ga", "As", "As", "As", "Ga", "As", "In", "As", "In", "As", "In", "Ga", "As", "Ga", "As", "Ga", "As", "As", "In", "As", "In", "As", "In", "Ga", "As", "Ga", "As", "Ga", "As", "As", "In", "As", "In", "As", "In", "Ga", "As", "Ga", "As", "Ga", "As", "As", "As", "As", "In", "In", "In", "Ga", "Ga", "Ga", "As", "As", "In", "As", "In", "As", "Mg", "Y", "Y", "As", "In", "Y", "Y", "As", "As", "As", "Y", "Mg", "Y", "Mg", "Mg", "Ga", "As", "Ga", "Y", "Mg", "Mg", "Y", "Mg", "Y", "Y", "Mg", "Mg", "Mg", "Mg", "Mg", "Y", "Y", "Y", "Y"], "cartesian_positions_angstrom": [[-0.402, 9.257, -15.669], [0.7, 6.264, -15.631], [-5.621, 6.371, -15.349], [3.786, 6.251, -15.714], [-3.442, 9.246, -15.563], [1.653, 3.334, -15.685], [-1.464, 3.233, -15.588], [-2.44, 6.268, -15.555], [-2.894, 4.325, -13.595], [2.154, 5.335, -13.536], [-1.957, 8.142, -13.441], [-5.442, 4.744, -12.382], [-4.623, 8.955, -12.539], [0.346, 0.848, -12.693], [-0.276, 4.182, -12.533], [0.894, 7.735, -12.265], [-4.742, 6.888, -10.749], [-0.756, 2.079, -10.692], [-2.248, 7.814, -10.1], [-0.426, 6.039, -10.527], [-3.474, 10.784, -9.885], [-4.578, 4.296, -9.459], [2.006, 5.899, -9.552], [-6.367, 8.779, -9.543], [-1.52, 4.082, -8.766], [-4.06, 11.815, -7.321], [-4.089, 5.886, -7.272], [-2.057, 7.353, -7.433], [2.183, 7.421, -7.354], [-6.172, 7.324, -7.293], [0.109, 6.013, -7.233], [-4.154, 4.557, -5.193], [-2.077, 8.88, -5.193], [-4.154, 10.478, -5.193], [-6.231, 8.88, -5.193], [0.0, 4.557, -5.193], [-2.077, 2.96, -5.193], [-4.154, 5.92, -3.116], [-2.077, 7.283, -3.116], [-8.308, 5.92, -3.116], [-6.231, 7.283, -3.116], [0.0, 5.92, -3.116], [2.077, 7.283, -3.116], [-4.154, 4.557, -1.038], [-2.077, 8.88, -1.038], [-4.154, 10.478, -1.038], [-6.231, 8.88, -1.038], [0.0, 4.557, -1.038], [-2.077, 2.96, -1.038], [-4.154, 5.92, 1.038], [-2.077, 7.283, 1.038], [-8.308, 5.92, 1.038], [-6.231, 7.283, 1.038], [0.0, 5.92, 1.038], [2.077, 7.283, 1.038], [-4.154, 4.557, 3.116], [-2.077, 8.88, 3.116], [-4.154, 10.478, 3.116], [-6.231, 8.88, 3.116], [0.0, 4.557, 3.116], [-2.077, 2.96, 3.116], [-4.154, 5.92, 5.193], [-2.077, 7.283, 5.193], [-8.308, 5.92, 5.193], [-6.231, 7.283, 5.193], [0.0, 5.92, 5.193], [2.077, 7.283, 5.193], [-4.122, 4.438, 7.124], [-4.121, 10.375, 7.166], [0.047, 4.604, 7.221], [-1.987, 2.942, 7.293], [-6.23, 8.805, 7.349], [-2.03, 8.713, 7.453], [-4.183, 11.753, 9.144], [0.39, 5.695, 9.43], [-4.304, 5.123, 9.454], [-6.145, 7.023, 9.481], [2.248, 7.503, 9.579], [-1.608, 8.714, 10.327], [-2.108, 5.739, 10.597], [1.34, 3.64, 10.75], [-4.137, 10.042, 11.052], [-4.296, 7.288, 11.53], [-2.836, 3.218, 11.934], [0.377, 1.01, 12.065], [1.873, 6.421, 12.777], [-2.509, 9.314, 13.218], [-0.843, 6.403, 13.089], [2.397, 3.852, 13.622], [-0.591, 3.613, 13.771], [-5.658, 6.825, 13.895], [-0.071, 8.884, 14.79], [2.468, 7.392, 15.395], [-2.504, 4.768, 15.622], [-3.68, 7.936, 15.804], [-5.952, 4.9, 15.788], [0.353, 4.368, 16.155], [-0.744, 6.943, 16.142], [-5.157, 10.604, 16.225], [-6.823, 7.52, 16.198], [-4.04, 3.17, 18.022], [-4.834, 6.185, 18.414], [-0.9, 2.895, 18.429], [-7.924, 5.886, 18.391], [1.359, 6.155, 18.416], [-6.037, 9.021, 18.546], [-1.752, 5.898, 18.528], [-2.855, 8.847, 18.775], [-2.808, 4.394, 21.087], [-6.972, 7.456, 21.121], [-0.717, 7.536, 21.05], [-4.848, 10.39, 21.141], [-1.746, 1.48, 21.159], [-5.892, 4.563, 21.264], [0.306, 4.492, 21.203], [-3.846, 7.395, 21.35]]}}, {"contact_face": "(210)", "contact_strains_percent": [3.4, -2.6], "area_angstrom2": 98.4, "formula": "As56Ga25In27Mg20Y26", "electron_barrier_eV": -0.1, "hole_barrier_eV": 0.62, "interface_energy_J_per_m2": -1.72, "rough_electron_barriers_at_the_semiconductors_upper_and_lower_faces_from_the_field_in_its_middle_eV": [0.06, -0.25], "k_mesh": [4, 2, 1], "largest_force_eV_per_angstrom": 0.081, "relaxation_settled": true, "thickest_mixed_layer_angstrom": 6.8, "contact_atoms": 46, "contact_atoms_over_3.6_angstrom_from_the_semiconductors": 8, "structure_from_the_learned_potential": {"lattice_angstrom": [[8.308, 0.0, 0.0], [0.0, 11.84, 0.0], [-3.702, -2.874, 40.476]], "species": ["As", "Mg", "Mg", "As", "As", "Y", "In", "Mg", "Mg", "Y", "Mg", "Ga", "In", "Y", "In", "Y", "Ga", "As", "As", "Mg", "Y", "Y", "Ga", "As", "Ga", "As", "Y", "As", "In", "As", "As", "As", "As", "In", "In", "In", "Ga", "Ga", "Ga", "Ga", "As", "As", "As", "As", "As", "In", "As", "In", "As", "In", "As", "In", "Ga", "As", "Ga", "As", "Ga", "As", "Ga", "As", "As", "In", "As", "In", "As", "In", "As", "In", "Ga", "As", "Ga", "As", "Ga", "As", "Ga", "As", "As", "In", "As", "In", "As", "In", "As", "In", "Ga", "As", "Ga", "As", "Ga", "As", "Ga", "As", "As", "As", "As", "As", "In", "In", "In", "In", "Ga", "Ga", "Ga", "Ga", "As", "As", "As", "As", "In", "As", "As", "In", "As", "In", "Mg", "Y", "Y", "As", "Ga", "Y", "Y", "As", "As", "As", "Mg", "In", "Y", "As", "Y", "Y", "Mg", "Mg", "Mg", "Y", "Y", "Y", "Mg", "Mg", "Mg", "Y", "Y", "Y", "Mg", "Mg", "Mg", "Y", "Y", "Y", "Mg", "Mg", "Mg", "Y", "Y", "Y"], "cartesian_positions_angstrom": [[1.61, 6.614, -18.193], [2.321, 10.115, -17.137], [2.449, 3.053, -17.018], [5.983, 6.721, -16.559], [6.628, 2.525, -16.374], [4.809, 0.428, -16.04], [1.659, 0.637, -15.814], [4.048, 8.165, -15.357], [1.825, 5.749, -15.111], [5.132, 4.478, -15.106], [7.89, 10.681, -15.036], [1.261, 8.483, -15.038], [3.037, 2.525, -14.102], [7.028, 7.492, -14.058], [2.823, 10.611, -13.976], [7.99, 2.04, -13.826], [5.542, 10.331, -13.845], [8.006, 4.836, -13.667], [3.985, 6.248, -13.253], [0.729, 9.234, -12.238], [1.984, 4.776, -11.766], [4.286, 8.689, -11.785], [4.242, 11.913, -11.699], [1.989, 1.66, -11.678], [8.151, 11.863, -11.598], [6.108, 1.763, -11.679], [6.181, 5.024, -11.469], [6.954, 7.713, -11.3], [1.973, 8.657, -9.669], [4.112, 10.506, -9.475], [4.104, 4.618, -9.439], [0.02, 4.587, -9.431], [0.147, 10.668, -9.366], [2.062, 2.844, -9.244], [6.23, 2.828, -9.236], [6.384, 9.116, -9.148], [4.181, 11.741, -7.293], [0.003, 5.922, -7.279], [4.097, 5.935, -7.286], [0.058, 11.835, -7.226], [2.038, 7.338, -7.356], [6.217, 7.282, -7.283], [2.143, 1.302, -7.213], [6.245, 1.275, -7.213], [0.0, 10.478, -5.193], [6.231, 8.88, -5.193], [0.0, 4.557, -5.193], [6.231, 2.96, -5.193], [4.154, 10.478, -5.193], [2.077, 8.88, -5.193], [4.154, 4.557, -5.193], [2.077, 2.96, -5.193], [0.0, 0.0, -3.116], [6.231, 7.283, -3.116], [0.0, 5.92, -3.116], [6.231, 1.363, -3.116], [4.154, 0.0, -3.116], [2.077, 7.283, -3.116], [4.154, 5.92, -3.116], [2.077, 1.363, -3.116], [0.0, 10.478, -1.038], [6.231, 8.88, -1.038], [0.0, 4.557, -1.038], [6.231, 2.96, -1.038], [4.154, 10.478, -1.038], [2.077, 8.88, -1.038], [4.154, 4.557, -1.038], [2.077, 2.96, -1.038], [0.0, 0.0, 1.038], [6.231, 7.283, 1.038], [0.0, 5.92, 1.038], [6.231, 1.363, 1.038], [4.154, 0.0, 1.038], [2.077, 7.283, 1.038], [4.154, 5.92, 1.038], [2.077, 1.363, 1.038], [0.0, 10.478, 3.116], [6.231, 8.88, 3.116], [0.0, 4.557, 3.116], [6.231, 2.96, 3.116], [4.154, 10.478, 3.116], [2.077, 8.88, 3.116], [4.154, 4.557, 3.116], [2.077, 2.96, 3.116], [0.0, 0.0, 5.193], [6.231, 7.283, 5.193], [0.0, 5.92, 5.193], [6.231, 1.363, 5.193], [4.154, 0.0, 5.193], [2.077, 7.283, 5.193], [4.154, 5.92, 5.193], [2.077, 1.363, 5.193], [0.001, 4.551, 7.201], [8.249, 10.431, 7.25], [4.186, 4.531, 7.252], [4.165, 10.486, 7.272], [2.099, 2.977, 7.223], [2.056, 8.866, 7.331], [6.2, 8.792, 7.341], [6.251, 2.902, 7.342], [8.307, 5.856, 9.282], [4.342, 12.0, 9.208], [8.134, 11.798, 9.277], [4.24, 5.745, 9.388], [1.997, 1.287, 9.317], [6.23, 7.216, 9.486], [2.129, 7.218, 9.498], [6.325, 1.634, 9.691], [0.809, 3.385, 10.471], [4.199, 10.82, 11.315], [8.067, 10.392, 11.33], [2.063, 9.159, 11.329], [3.945, 4.293, 11.38], [6.167, 8.506, 11.838], [1.527, 5.728, 12.06], [2.785, 1.647, 12.168], [6.817, 3.326, 12.477], [7.218, 6.108, 12.959], [7.904, 0.281, 13.076], [4.096, 9.926, 13.864], [4.35, 5.514, 13.912], [2.294, 7.684, 13.85], [1.982, 3.68, 14.072], [2.012, 11.732, 14.239], [6.362, 7.917, 14.95], [6.459, 11.248, 15.4], [0.472, 5.668, 15.278], [6.362, 3.689, 15.451], [0.379, 1.801, 15.467], [0.783, 9.596, 15.489], [3.244, 7.62, 16.449], [2.982, 3.624, 16.552], [3.138, 11.629, 16.639], [5.613, 5.642, 17.455], [5.549, 9.534, 17.694], [5.596, 1.71, 17.447], [8.217, 3.709, 18.126], [8.181, 7.676, 18.045], [8.131, 11.481, 18.117], [2.335, 5.724, 18.994], [2.309, 9.575, 19.191], [2.286, 1.679, 19.089], [4.725, 3.685, 19.966], [4.827, 7.494, 20.114], [4.807, 11.702, 20.11], [7.398, 5.66, 20.564], [7.41, 9.593, 21.015], [7.367, 1.723, 20.646], [1.642, 3.704, 21.431], [1.581, 7.491, 21.752], [1.555, 11.721, 21.792], [4.14, 5.622, 22.78], [4.166, 9.595, 22.471], [4.141, 1.878, 22.832]]}, "structure_relaxed_in_r2scan": {"lattice_angstrom": [[8.308, 0.0, 0.0], [0.0, 11.84, 0.0], [-3.603, -2.902, 40.58]], "species": ["As", "Mg", "Mg", "As", "As", "Y", "In", "Mg", "Mg", "Y", "Mg", "Ga", "In", "Y", "In", "Y", "Ga", "As", "As", "Mg", "Y", "Y", "Ga", "As", "Ga", "As", "Y", "As", "In", "As", "As", "As", "As", "In", "In", "In", "Ga", "Ga", "Ga", "Ga", "As", "As", "As", "As", "As", "In", "As", "In", "As", "In", "As", "In", "Ga", "As", "Ga", "As", "Ga", "As", "Ga", "As", "As", "In", "As", "In", "As", "In", "As", "In", "Ga", "As", "Ga", "As", "Ga", "As", "Ga", "As", "As", "In", "As", "In", "As", "In", "As", "In", "Ga", "As", "Ga", "As", "Ga", "As", "Ga", "As", "As", "As", "As", "As", "In", "In", "In", "In", "Ga", "Ga", "Ga", "Ga", "As", "As", "As", "As", "In", "As", "As", "In", "As", "In", "Mg", "Y", "Y", "As", "Ga", "Y", "Y", "As", "As", "As", "Mg", "In", "Y", "As", "Y", "Y", "Mg", "Mg", "Mg", "Y", "Y", "Y", "Mg", "Mg", "Mg", "Y", "Y", "Y", "Mg", "Mg", "Mg", "Y", "Y", "Y", "Mg", "Mg", "Mg", "Y", "Y", "Y"], "cartesian_positions_angstrom": [[1.494, 6.677, -18.284], [2.219, 10.079, -17.232], [2.341, 3.04, -17.137], [5.937, 6.697, -16.626], [6.617, 2.564, -16.455], [4.743, 0.46, -16.119], [1.593, 0.628, -15.869], [3.979, 8.09, -15.442], [1.75, 5.672, -15.124], [5.057, 4.475, -15.189], [7.78, 10.602, -15.255], [1.169, 8.4, -15.178], [2.909, 2.571, -14.209], [6.957, 7.398, -14.093], [2.781, 10.478, -14.192], [7.832, 1.925, -13.9], [5.512, 10.65, -13.748], [7.961, 4.758, -13.641], [4.018, 6.267, -13.226], [0.705, 9.247, -12.333], [2.009, 4.724, -11.808], [4.354, 8.77, -11.832], [4.357, 11.933, -11.664], [2.086, 1.619, -11.701], [8.23, 11.847, -11.558], [6.219, 1.756, -11.554], [6.176, 5.026, -11.465], [6.991, 7.722, -11.327], [2.008, 8.664, -9.702], [4.14, 10.514, -9.446], [4.126, 4.57, -9.397], [0.062, 4.581, -9.419], [0.195, 10.664, -9.317], [2.093, 2.81, -9.272], [6.274, 2.856, -9.17], [6.419, 9.12, -9.166], [4.183, 11.75, -7.292], [0.038, 5.918, -7.299], [4.111, 5.932, -7.3], [0.074, 11.84, -7.214], [2.067, 7.35, -7.362], [6.238, 7.284, -7.289], [2.15, 1.309, -7.205], [6.256, 1.27, -7.18], [0.0, 10.478, -5.193], [6.231, 8.88, -5.193], [0.0, 4.557, -5.193], [6.231, 2.96, -5.193], [4.154, 10.478, -5.193], [2.077, 8.88, -5.193], [4.154, 4.557, -5.193], [2.077, 2.96, -5.193], [0.0, 0.0, -3.116], [6.231, 7.283, -3.116], [0.0, 5.92, -3.116], [6.231, 1.363, -3.116], [4.154, 0.0, -3.116], [2.077, 7.283, -3.116], [4.154, 5.92, -3.116], [2.077, 1.363, -3.116], [0.0, 10.478, -1.038], [6.231, 8.88, -1.038], [0.0, 4.557, -1.038], [6.231, 2.96, -1.038], [4.154, 10.478, -1.038], [2.077, 8.88, -1.038], [4.154, 4.557, -1.038], [2.077, 2.96, -1.038], [0.0, 0.0, 1.038], [6.231, 7.283, 1.038], [0.0, 5.92, 1.038], [6.231, 1.363, 1.038], [4.154, 0.0, 1.038], [2.077, 7.283, 1.038], [4.154, 5.92, 1.038], [2.077, 1.363, 1.038], [0.0, 10.478, 3.116], [6.231, 8.88, 3.116], [0.0, 4.557, 3.116], [6.231, 2.96, 3.116], [4.154, 10.478, 3.116], [2.077, 8.88, 3.116], [4.154, 4.557, 3.116], [2.077, 2.96, 3.116], [0.0, 0.0, 5.193], [6.231, 7.283, 5.193], [0.0, 5.92, 5.193], [6.231, 1.363, 5.193], [4.154, 0.0, 5.193], [2.077, 7.283, 5.193], [4.154, 5.92, 5.193], [2.077, 1.363, 5.193], [-0.012, 4.546, 7.166], [8.253, 10.444, 7.248], [4.168, 4.527, 7.233], [4.189, 10.485, 7.262], [2.075, 2.971, 7.238], [2.069, 8.897, 7.32], [6.218, 8.784, 7.361], [6.243, 2.905, 7.36], [8.363, 5.784, 9.298], [4.304, 11.993, 9.222], [8.134, 11.8, 9.31], [4.197, 5.787, 9.356], [1.995, 1.293, 9.309], [6.258, 7.166, 9.46], [2.123, 7.27, 9.445], [6.298, 1.616, 9.685], [0.973, 3.496, 10.539], [4.147, 10.811, 11.334], [8.01, 10.36, 11.353], [2.024, 9.157, 11.352], [3.751, 4.364, 11.325], [6.132, 8.393, 11.841], [1.455, 5.817, 12.126], [2.697, 1.596, 12.181], [6.991, 3.212, 12.547], [7.205, 6.025, 12.984], [7.995, 0.255, 13.123], [4.138, 9.859, 13.878], [4.346, 5.518, 13.887], [2.247, 7.681, 13.878], [2.051, 3.66, 14.141], [2.047, 11.666, 14.28], [6.387, 7.862, 14.961], [6.472, 11.307, 15.374], [0.516, 5.643, 15.332], [6.487, 3.664, 15.538], [0.499, 1.765, 15.542], [0.79, 9.607, 15.544], [3.24, 7.615, 16.451], [3.01, 3.657, 16.626], [3.178, 11.595, 16.672], [5.642, 5.661, 17.452], [5.563, 9.519, 17.632], [5.622, 1.712, 17.484], [8.212, 3.696, 18.162], [8.191, 7.673, 18.066], [8.117, 11.492, 18.204], [2.34, 5.74, 19.001], [2.33, 9.55, 19.2], [2.323, 1.664, 19.145], [4.746, 3.719, 19.96], [4.827, 7.529, 20.057], [4.853, 11.631, 20.08], [7.364, 5.677, 20.547], [7.394, 9.578, 21.056], [7.347, 1.738, 20.685], [1.592, 3.728, 21.463], [1.553, 7.482, 21.745], [1.559, 11.671, 21.824], [4.074, 5.622, 22.694], [4.154, 9.561, 22.495], [4.123, 1.853, 22.677]]}}], "notes_on_the_results": {"notes": ["in cells 1 and 2 the two interfaces together are rich in the semiconductor's anions, as the search could choose among a face's endings and add atoms; a real contact with fewer to draw on could have another barrier", "at electron barriers under 0.17 eV the Fermi level is inside r²SCAN's own conduction band, whose electrons may hold the barrier up", "in all of its cells the two crystals have mixed, so the interface isn't abrupt: the barrier there is that of the mixed layer found, and not of the contact's own crystal and face, and the interface energy includes the heat of that reaction, as far as this thin cell and short search let it go", "the search could add or remove atoms at the chemical potentials given, as if from a reservoir, and the interface energy includes what that gained; had the two crystals been their only source, with pure elements left over or the alloy's proportions shifted, the same cells would give −1.71 J/m², or less if those elements reacted in turn", "the calculated gap is 0.2 to 0.4 eV narrower than the measured one"]}, "run_times": ["structure search with the learned potential PET-MAD, 2 runs (116 to 154 atoms): 626 to 676 s each on 16 vCPUs (AMD EPYC).", "r²SCAN relaxation in our DFT code, 2 runs (116 to 154 atoms): 136 to 239 s each on 16 vCPUs (AMD EPYC).", "r²SCAN single point in our DFT code (116 atoms): 611 s on 16 vCPUs (AMD EPYC).", "r²SCAN single point in our DFT code (154 atoms): 85 s on 60 vCPUs (AMD EPYC)."]}